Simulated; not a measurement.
{"formula": "LaMgNi", "space_group": "Pmma", "property": "relaxed structure and formation energy", "method": {"name": "r²SCAN", "program": "dft", "known_error": "On alloys and other crystals with few anions or none in our tests, it missed measured formation enthalpies by 0.05 eV per atom and volumes by 1.5% on average. Its competing phases and elements may have used any of our builds. Put on one zero, their energies agreed within 0.13 meV per atom in nine of ten, but about one magnetic run in fifty ended in another state."}, "notes": ["A learned potential took the relaxation's first steps, and DFT finished it. No distortion of lower symmetry was looked for, except any that an order of spins or orbitals brings, so the crystal may be unstable against one.", "The hull is built from a list of measured and predicted phases of these elements, in the same method. Most of those were relaxed by a learned potential and then loosely by DFT, which in a few left the potential's cell as it was.", "In our tests the cohesive energies of 22 transition metals missed by 0.4 eV per atom on average, and a compound carries its elements' errors in proportion.", "The states at the Fermi level are averaged over about 0.1 eV.", "A label such as La1 counts that element's sites, in the structure's order.", "The formation energy is relative to double hcp La, hcp Mg and ferromagnetic fcc Ni."], "structure": {"cell": {"a": 13.353, "b": 3.928, "c": 7.756}, "sites": [["La", "2e", 0.25, 0, 0.1277], ["La", "4i", 0.0403, 0, 0.7732], ["Mg", "2f", 0.25, 0.5, 0.7782], ["Mg", "4j", 0.1344, 0.5, 0.4326], ["Ni", "2e", 0.25, 0, 0.5526], ["Ni", "4j", 0.0924, 0.5, 0.0517]], "relaxed_in": "r²SCAN", "before_relaxation": {"source": "a calculated one from the Alexandria database", "space_group": "Pmma", "cell": {"a": 13.245, "b": 3.992, "c": 7.729}, "sites": [["La", "2e", 0.25, 0, 0.1337], ["La", "4i", 0.0403, 0, 0.7714], ["Mg", "2f", 0.25, 0.5, 0.785], ["Mg", "4j", 0.1329, 0.5, 0.4347], ["Ni", "2e", 0.25, 0, 0.5581], ["Ni", "4j", 0.0928, 0.5, 0.0561]]}}, "values": {"formation_energy_eV_per_atom": -0.22, "energy_above_hull_meV_per_atom": 10, "cohesive_energy_eV_per_atom": 3.65, "band_gap_eV": 0.0, "states_at_fermi_level_per_eV_per_atom": 0.69, "unenhanced_sommerfeld_coefficient_mJ_per_K2_per_mol_of_atoms": 1.62, "density_g_per_cm3": 5.43, "volume_Å3_per_atom": 22.6, "magnetic_order": "none", "dimensions_of_bonding": 3, "is_polar": false, "nearest_neighbours_Å": {"Ni–Ni": 2.6, "Mg–Ni": 2.63, "La–Ni": 2.94}, "neighbours": {"La1": "5 Ni (4 at 2.94 and 1 at 3.30 Å), 6 Mg (2 at 3.35 and 4 at 3.44 Å) and 6 La (2 at 3.92, 2 at 3.93 and 2 at 3.95 Å)", "La2": "5 Ni (2 at 2.97, 2 at 3.00 and 1 at 3.28 Å), 6 Mg (2 at 3.42, 2 at 3.44 and 2 at 3.52 Å) and 5 La at 3.68 to 3.95 Å", "Mg1": "4 Ni (2 at 2.63 and 2 at 2.99 Å, the nearest two 97° apart), 2 Mg at 3.09 Å and 6 La (2 at 3.35 and 4 at 3.42 Å)", "Mg2": "3 Ni (2 at 2.67 and 1 at 3.01 Å, the nearest two 95° apart), 2 Mg at 3.09 Å and 6 La (4 at 3.44 and 2 at 3.52 Å)", "Ni1": "6 Mg (2 at 2.63 and 4 at 2.67 Å) and 3 La (2 at 3.28 and 1 at 3.30 Å)", "Ni2": "1 Ni at 2.60 Å, 6 La (2 at 2.94, 2 at 2.97 and 2 at 3.00 Å) and 2 Mg at 2.99 and 3.01 Å"}, "lowest_mixture_of_other_formulas": [{"formula": "La2MgNi2", "space_group": "P4/mbm", "share_of_atoms": 0.556, "formation_energy_eV_per_atom": -0.248, "structure_is_from": "the Materials Project"}, {"formula": "LaMg2Ni", "space_group": "Cmcm", "share_of_atoms": 0.444, "formation_energy_eV_per_atom": -0.208, "structure_is_from": "the Materials Project"}], "energy_above_that_mixture_meV_per_atom": 10}, "notes_on_the_results": {"notes": ["Another structure of this formula, one built by analogy with a form of LaMgPd, in space group P-62m, lies 2 meV per atom above the crystal, which counts as a tie, and its volume is about 2% smaller.", "No lower state came from starting with parallel spins."]}, "run_times": {"relaxation_and_ground_state": ["The learned potential PET-OMat, first guess at the structure, which DFT may not use (18 atoms): 11 s on 4 vCPUs (AMD EPYC).", "r²SCAN single point, 2 runs (18 atoms): 29 s (84 k-points, light settings) and 49 s (24 k-points, spin-polarised) on 4 vCPUs (Intel Xeon).", "r²SCAN single point, 3 runs (18 atoms): from 21 s (84 k-points, spin-polarised, light settings) to 25 s (240 k-points) on 16 vCPUs (Intel Xeon), summing to 71 s.", "r²SCAN relaxation (18 atoms, 120 k-points, 6 steps): 57 s on 16 vCPUs (Intel Xeon).", "r²SCAN single point with band energies (18 atoms, 112 k-points, bands at 124 k-points): 23 s on 16 vCPUs (AMD EPYC).", "Together these used 46 vCPU-minutes."]}}